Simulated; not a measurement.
{"formula": "Ti2RhAuAl2", "space_group": "P-6m2", "property": "relaxed structure and formation energy", "method": {"name": "r²SCAN", "program": "our DFT code", "known_error": "On alloys and other crystals with few anions or none in our tests, it missed measured formation enthalpies by 0.05 eV per atom and volumes by 1.5% on average. Its competing phases and elements may have used any of our builds. Put on one zero, their energies agreed within 0.13 meV per atom in nine of ten, but about one magnetic run in fifty ended in another state."}, "notes": ["A learned potential took the relaxation's first steps, and DFT finished it. No distortion of lower symmetry was looked for, except any that an order of spins or orbitals brings, so the crystal may be unstable against one.", "The values with spin–orbit coupling rest on a further run, with no atom moved and the spins started along c. All the others leave it out. In our tests on six compounds, our DFT code and VASP differed by 0.01 eV per atom on average in the coupling's effect on the formation energy.", "The hull is built from a list of measured and predicted phases of these elements, in the same method. Most of those were relaxed by a learned potential and then loosely by DFT, which in a few left the potential's cell as it was.", "In our tests the cohesive energies of 22 transition metals missed by 0.4 eV per atom on average, and a compound carries its elements' errors in proportion.", "The states at the Fermi level are averaged over about 0.1 eV.", "A label such as Al1 counts that element's sites, in the structure's order.", "The formation energy is relative to ω-Ti (lower in r²SCAN than its usual form), fcc Rh, fcc Au and fcc Al.", "Our list of phases has no other structure of this formula, so none was compared.", "r²SCAN can give a metal moments that are too large, or that the real one lacks, and can choose the wrong order."], "values": {"formation_energy_eV_per_atom": -0.677, "energy_above_hull_meV_per_atom": 57, "cohesive_energy_eV_per_atom": 4.91, "band_gap_eV": 0.0, "states_at_fermi_level_per_eV_per_atom": 0.47, "unenhanced_sommerfeld_coefficient_mJ_per_K2_per_mol_of_atoms": 1.11, "density_g_per_cm3": 7.99, "volume_Å3_per_atom": 15.57, "magnetic_order": "antiferromagnetic", "kind_of_order_is_decided_in_this_method": true, "net_moment_μB_per_formula_unit": 0.0, "formation_energy_with_spin_orbit_eV_per_atom": -0.693, "band_gap_with_spin_orbit_eV": 0.0, "states_at_fermi_level_with_spin_orbit_per_eV_per_atom": 0.48, "dimensions_of_bonding": 3, "is_polar": false, "nearest_neighbours_Å": {"Au–Al": 2.55, "Rh–Al": 2.55, "Ti–Ti": 2.56}, "neighbours": {"Ti": "2 Ti at 2.56 and 2.98 Å, 3 Rh at 2.85 Å, 6 Al (3 at 2.85 and 3 at 2.95 Å) and 3 Au at 2.95 Å", "Rh": "5 Al (3 at 2.55 and 2 at 2.77 Å) and 6 Ti at 2.85 Å", "Au": "5 Al (3 at 2.55 and 2 at 2.77 Å) and 6 Ti at 2.95 Å", "Al1": "3 Au at 2.55 Å, 2 Rh at 2.77 Å and 6 Ti at 2.95 Å", "Al2": "3 Rh at 2.55 Å, 2 Au at 2.77 Å and 6 Ti at 2.85 Å"}, "shortest_distances_of_other_pairs_Å": {"Rh–Au": 3.76, "Al–Al": 3.76}, "lowest_mixture_of_other_formulas": [{"formula": "Ti2AuAl", "space_group": "P4/mmm", "share_of_atoms": 0.667, "formation_energy_eV_per_atom": -0.519, "structure_is_from": "OQMD"}, {"formula": "RhAl", "space_group": "Pm-3m", "share_of_atoms": 0.333, "formation_energy_eV_per_atom": -1.167, "structure_is_from": "the Materials Project"}], "energy_above_that_mixture_meV_per_atom": 57}, "structure": {"cell": {"a": 4.413, "c": 5.537}, "sites": [["Ti", "2g", 0, 0, 0.2308], ["Rh", "1c", "1/3", "2/3", 0], ["Au", "1f", "2/3", "1/3", 0.5], ["Al", "1d", "1/3", "2/3", 0.5], ["Al", "1e", "2/3", "1/3", 0]], "relaxed_in": "r²SCAN", "before_relaxation": {"source": "a calculated one from the Open Quantum Materials Database", "space_group": "P-6m2", "cell": {"a": 4.465, "c": 5.439}, "sites": [["Ti", "2g", 0, 0, 0.2332], ["Rh", "1c", "1/3", "2/3", 0], ["Au", "1f", "2/3", "1/3", 0.5], ["Al", "1d", "1/3", "2/3", 0.5], ["Al", "1e", "2/3", "1/3", 0]]}}, "run_times": {"relaxation_and_ground_state": ["The learned potential PET-MAD, first guess at the structure, which DFT may not use (6 atoms): 11 s on 4 vCPUs (AMD EPYC).", "Our DFT code, r²SCAN single point, 9 runs: from 7 s (6 atoms, 567 k-points, light settings) to 30 s (6 atoms, 12×12×12 k-mesh, spin-polarised) on 4 vCPUs (AMD EPYC), summing to 2.5 min.", "Our DFT code, r²SCAN single point, 6 runs (12 atoms, spin-polarised): from 13 s (432 k-points, light settings) to 44 s (864 k-points) on 16 vCPUs (AMD EPYC), summing to 2.5 min.", "Our DFT code, r²SCAN relaxation, 5 runs (spin-polarised, 5 steps): from 12 s (6 atoms, 567 k-points) to 73 s (12 atoms, 864 k-points) on 16 vCPUs (AMD EPYC), summing to 2.8 min.", "Our DFT code, r²SCAN single point, 2 runs (spin-polarised, light settings): 55 s (6 atoms, 567 k-points) and 2.1 min (12 atoms, 324 k-points) on 4 vCPUs (AMD EPYC).", "Our DFT code, r²SCAN single point (12 atoms, 350 k-points, spin-polarised, light settings): 34 s on 16 vCPUs (AMD EPYC).", "Our DFT code, r²SCAN single point with band energies (12 atoms, 864 k-points, bands at 193 k-points, spin-polarised): 49 s on 16 vCPUs (AMD EPYC).", "Our DFT code, r²SCAN single point with density of states (12 atoms, 128 k-points, 1,024-point k-mesh for the density of states, spin-polarised): 29 s on 16 vCPUs (AMD EPYC).", "Our DFT code, r²SCAN+SOC single point with density of states (12 atoms, 128 k-points, 1,024-point k-mesh for the density of states): 52 s on 16 vCPUs (AMD EPYC).", "Together these used 2.5 vCPU-hours."]}}